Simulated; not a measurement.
{"material": "amorphous HfO₂", "defect": "O vacancy", "method": "These results are calculated by density functional theory, in the hybrid HSE06 unless a key names another functional. The film is modelled by 6 periodic cells, with no surface, which were chosen from 12 for a low energy and a wide gap. First the learned potential PET-MAD-S 1.6 quenched them from the melt at about 70 K/ps, with springs to keep hot anions from pairing. r²SCAN then aged each by keeping whichever of over 100 local disturbances lowered it, and r²SCAN+rVV10 relaxed it to zero stress. Plain r²SCAN then relaxed its atoms once more. Each site is a random O atom of a cell. The film only relaxes about the defect, and isn't melted or annealed with it. The search can move the defect by a bond or more, and to another place at each charge. Our plane-wave PAW DFT code relaxed each charge at fixed volume and spin, first in r²SCAN (500 eV) from distorted starts and from the neighbouring charges' structures, and then in HSE06 (450 eV) from the best of those, at Γ. Spin–orbit coupling and zero-point motion are left out. Charged cells have Kumagai and Oba's correction, and vertical levels that of Gake et al., both in our own code, with the film's dielectric constants from perturbation theory in r²SCAN, at Γ in one to three of its cells.", "known_error": "In our tests, mostly on vacancies, H and main-group guests in oxides and nitrides, a site's thermodynamic level in HSE06 moved by 0.05 eV in VASP at the same structures (root mean square), by 0.2 in a cell four times as large, and by 0.2 with 60% more starts, which moved a mean of six sites by 0.1. Most hardly moved, and a few by 1 eV or more. Those starts moved HSE06's vertical levels by 0.4 eV, and formation energies in both HSE06 and r²SCAN by 0.2, apart from two sites in Si₃N₄. Where we compared them, HSE06's gaps of such cells lay from about 1.5 eV under measured ones (SiO₂ and AlN) to about 1 over (Nb₂O₅), so whether a level near an edge is in a real film's gap isn't settled.", "check_against_measurements": "In HSE06, eleven vertical levels in amorphous oxides were 0.9 eV from measured absorption, photoemission and detrapping energies (root mean square), which misses our bar of 0.6, though an absorption also has the attraction that these leave out. The error in a change was 1.2 eV, against 2.1 for predicting none. HSE06's thermodynamic levels in two silicate glasses failed against redox potentials in melts: under 80% of pairs were in order, and changes were worse than predicting none. A melt compensates each charge and these cells don't, and the errors follow the defect's charge, by about 1 eV for each unit.", "definitions": "A level is the Fermi level at which two relaxed charges are equal in energy, whatever barrier lies between them. A vertical level keeps the atoms of its first charge, and has no attraction between electron and hole. Each method's edges are its own highest filled and lowest empty levels of the same cell with nothing added. They can be tail states, and they and the film's own traps can lie on the miscoordinated atoms that a fast quench leaves. U is the level at which a charge gains an electron less that at which it loses one. It is given only at sites where every carrier is on or beside the defect, so its mean needn't be the difference of the mean levels. A carrier counts as spread if under about half of it lies in a sphere of 15 atoms' volume. So small a cell can't hold a shallow, hydrogen-like state. A state with no unpaired electron is spin-restricted. Each method has its own state of each charge, which is the lowest that it found, except that one with a spread carrier has to be 0.7 eV lower to count, and one with a carrier trapped elsewhere 0.5 eV. Charges that weren't tried can be lower, as the film itself can trap further carriers. A bond is any contact within 0.45 Å of the covalent radii's sum that no third atom bridges at over 80°. Formation energies have the Fermi level at the method's own valence edge, and exchange atoms with O₂ molecules. They leave out what the glass itself gained, where undoing the defect shows a gain. That as first relaxed is of the vacancy where it was made, with no search. An atom's spin or share is that in its Voronoi cell.", "charges_tried": ["+2", "+1", "0", "−1", "−2"], "site": "11 of 12", "place_angstrom": [3.5, 6.95, 0.02], "bonds_of_the_O_that_was_there_in_r2scan": "Hf at 1.99, Hf at 2.08, Hf at 2.13 Å", "the_host_cells_atoms_by_number_of_bonds_in_r2scan": {"Hf": {"5": 1, "6": 17, "7": 16, "8": 1, "9": 1}, "O": {"2": 2, "3": 48, "4": 22}}, "structure_before_relaxing_made_from_the_r2scan_host": {"lattice_angstrom": [[11.121, 0.202, -0.323], [0.203, 11.042, -0.149], [-0.323, -0.149, 10.817]], "positions_angstrom": {"Hf1": [4.98, 5.27, 3.17], "Hf2": [10.66, 5.91, 9.07], "Hf3": [10.78, 9.32, 4.62], "Hf4": [8.72, 0.39, 9.89], "Hf5": [2.32, 7.56, 9.04], "Hf6": [1.1, 0.61, 3.82], "Hf7": [5.89, 2.84, 9.09], "Hf8": [9.4, 3.11, 7.99], "Hf9": [2.0, 3.44, 8.98], "Hf10": [10.93, 4.09, 4.29], "Hf11": [3.6, 10.79, 1.56], "Hf12": [7.27, 9.58, 3.83], "Hf13": [7.41, 6.51, 8.43], "Hf14": [3.95, 2.83, 0.96], "Hf15": [3.06, 3.45, 5.33], "Hf16": [5.07, 8.08, 0.46], "Hf17": [4.77, 7.04, 6.09], "Hf18": [9.9, 5.91, 1.85], "Hf19": [1.32, 6.04, 6.31], "Hf20": [1.15, 1.34, 0.29], "Hf21": [9.69, 2.65, 1.61], "Hf22": [2.74, 8.35, 3.7], "Hf23": [10.43, 8.99, 8.41], "Hf24": [6.66, 0.23, 1.15], "Hf25": [2.11, 5.66, 0.87], "Hf26": [8.87, 1.4, 5.24], "Hf27": [3.83, 10.67, 5.91], "Hf28": [0.79, 0.04, 7.75], "Hf29": [7.2, 9.42, 6.94], "Hf30": [5.41, 1.33, 4.02], "Hf31": [8.52, 8.48, 0.38], "Hf32": [6.93, 5.32, 0.62], "Hf33": [4.43, 10.72, 9.2], "Hf34": [6.43, 3.91, 5.71], "Hf35": [0.59, 8.79, 1.26], "Hf36": [8.18, 6.65, 5.09], "O37": [8.67, 4.35, 1.07], "O38": [10.14, 7.97, 1.64], "O39": [5.57, 1.1, 10.1], "O40": [9.6, 5.77, 3.84], "O41": [1.12, 7.64, 5.08], "O42": [0.56, 7.69, 10.29], "O43": [5.56, 6.47, 1.66], "O44": [5.19, 10.17, 0.38], "O45": [9.01, 8.42, 4.2], "O46": [1.25, 2.38, 4.8], "O47": [3.94, 3.25, 9.78], "O48": [5.96, 7.8, 7.59], "O49": [0.91, 9.47, 3.23], "O50": [6.46, 4.76, 9.46], "O51": [1.7, 5.43, 9.55], "O52": [2.92, 0.15, 7.9], "O53": [0.31, 6.98, 7.92], "O54": [10.58, -0.02, 9.11], "O55": [3.12, 10.57, 3.61], "O56": [3.07, 6.75, 7.3], "O57": [9.07, 7.45, 9.44], "O58": [9.49, 2.67, 3.74], "O59": [3.82, 1.52, 5.39], "O60": [0.0, 3.83, 8.78], "O61": [4.81, 3.33, 3.99], "O62": [5.56, 10.47, 4.6], "O63": [1.73, 7.18, 2.15], "O64": [0.06, 5.55, 0.54], "O65": [4.97, 1.23, 2.02], "O66": [7.13, 9.21, 1.81], "O67": [4.55, 5.03, 5.66], "O68": [10.21, 1.58, 6.78], "O69": [8.44, 3.38, 6.28], "O70": [6.57, 8.01, 5.03], "O71": [6.51, 7.24, 10.26], "O72": [10.36, 2.31, -0.39], "O73": [5.53, 10.49, 7.42], "O74": [10.8, 5.14, 6.0], "O75": [7.87, 2.03, 8.84], "O76": [2.0, 3.34, 0.27], "O77": [7.16, 0.42, 3.14], "O78": [8.53, 7.67, 6.91], "O79": [7.39, 10.06, 10.35], "O80": [1.75, 4.89, 4.66], "O81": [3.7, 8.69, 5.56], "O82": [8.36, -1.0, 8.35], "O83": [6.99, 5.67, 6.59], "O84": [2.42, 1.56, 2.18], "O85": [3.38, 4.58, 2.01], "O86": [4.05, 6.82, 4.01], "O87": [1.18, 1.61, 9.02], "O88": [6.84, 5.29, 4.09], "O89": [5.77, 3.83, 1.31], "O90": [3.92, 8.78, 2.04], "O91": [2.39, 3.99, 7.09], "O92": [8.87, 5.04, 8.53], "O93": [8.27, 1.39, 0.86], "O94": [10.12, 9.84, -0.04], "O95": [8.08, 10.58, 5.48], "O96": [11.11, 1.24, 1.8], "O97": [1.44, 9.28, 8.47], "O98": [1.82, 10.35, 0.72], "O99": [5.49, 3.0, 7.24], "O100": [10.67, 9.74, 6.53], "O101": [1.69, 10.79, 5.66], "O102": [6.91, 2.06, 5.01], "O103": [10.45, 11.26, 4.11], "O104": [3.31, 0.96, -0.1], "O105": [8.13, 6.72, 1.45], "O106": [3.96, 8.71, 9.39], "O107": [11.02, 4.19, 2.27]}}, "gap_in_hse06_ev": 5.72, "gap_in_r2scan_ev": 4.56, "levels": [{"charges": "+2/+1", "above_valence_edge_in_hse06_ev": 4.72, "below_conduction_edge_in_hse06_ev": 0.99, "above_valence_edge_in_r2scan_ev": 3.9}, {"charges": "+1/0", "above_valence_edge_in_hse06_ev": 3.94, "below_conduction_edge_in_hse06_ev": 1.77, "above_valence_edge_in_r2scan_ev": 3.24}, {"charges": "0/−1", "above_valence_edge_in_hse06_ev": 5.06, "below_conduction_edge_in_hse06_ev": 0.65, "above_valence_edge_in_r2scan_ev": 4.18}, {"charges": "−1/−2", "above_valence_edge_in_hse06_ev": 5.03, "below_conduction_edge_in_hse06_ev": 0.69, "above_valence_edge_in_r2scan_ev": 4.2}, {"charges": "+2/0", "above_valence_edge_in_hse06_ev": 4.33, "below_conduction_edge_in_hse06_ev": 1.38, "above_valence_edge_in_r2scan_ev": 3.57}, {"charges": "0/−2", "above_valence_edge_in_hse06_ev": 5.05, "below_conduction_edge_in_hse06_ev": 0.67, "above_valence_edge_in_r2scan_ev": 4.19}], "vertical_levels": [{"from_charge": "+1", "to_charge": "+2", "above_valence_edge_in_hse06_ev": 2.35, "below_conduction_edge_in_hse06_ev": 3.36}, {"from_charge": "+1", "to_charge": "0", "above_valence_edge_in_hse06_ev": 5.21, "below_conduction_edge_in_hse06_ev": 0.51}, {"from_charge": "0", "to_charge": "+1", "above_valence_edge_in_hse06_ev": 2.73, "below_conduction_edge_in_hse06_ev": 2.98}, {"from_charge": "−1", "to_charge": "0", "above_valence_edge_in_hse06_ev": 4.04, "below_conduction_edge_in_hse06_ev": 1.68}, {"from_charge": "−1", "to_charge": "−2", "above_valence_edge_in_hse06_ev": 5.76, "below_conduction_edge_in_hse06_ev": -0.04, "notes_on_hse06": ["Here it lies within the conduction band."]}, {"from_charge": "−2", "to_charge": "−1", "above_valence_edge_in_hse06_ev": 4.27, "below_conduction_edge_in_hse06_ev": 1.44}], "u_by_charge_in_hse06_ev": {"+1": -0.78, "0": 1.12, "−1": -0.03}, "neutral_formation_energy_as_first_relaxed_in_hse06_ev": 6.08, "neutral_formation_energy_as_first_relaxed_in_r2scan_ev": 6.33, "states_in_hse06": [{"charge": "+2", "unpaired_electrons": 0, "lowest_of_the_charges_tried_at_fermi_levels": "below 4.33 eV", "formation_energy_in_hse06_ev": -2.8, "formation_energy_in_r2scan_ev": -1.0, "correction_included_in_hse06_ev": 0.15, "O_atoms_that_moved_over_1.2_angstrom_and_may_have_moved_the_defect": 2, "unpaired_electrons_tried_in_either_method": [0], "starts": {"HSE06": 1, "r²SCAN": 13}, "largest_force_ev_per_angstrom": 0.017, "relaxed_positions_of_atoms_that_moved_over_0.15_angstrom": {"Hf3": [10.75, 9.3, 4.47], "Hf7": [6.09, 2.79, 9.21], "Hf8": [9.73, 2.62, 8.15], "Hf9": [2.36, 3.32, 9.02], "Hf10": [10.97, 4.0, 4.4], "Hf14": [3.94, 2.98, 1.25], "Hf20": [1.17, 1.5, 0.39], "Hf23": [10.25, 9.03, 8.17], "Hf34": [6.68, 3.87, 5.94], "O39": [5.65, 0.96, 10.0], "O40": [9.78, 5.83, 4.0], "O42": [0.83, 7.42, 10.41], "O47": [4.16, 3.25, 9.98], "O48": [5.96, 7.56, 7.56], "O50": [6.75, 4.75, 9.51], "O51": [3.28, 6.65, 10.57], "O52": [2.84, 0.33, 7.87], "O54": [10.33, 0.23, 8.76], "O57": [9.07, 7.26, 9.44], "O59": [3.99, 1.57, 5.45], "O60": [1.55, 5.14, 9.35], "O61": [4.41, 3.23, 3.56], "O67": [4.73, 4.92, 5.55], "O68": [10.44, 1.58, 6.47], "O69": [8.44, 2.94, 6.53], "O73": [5.37, 10.36, 7.36], "O74": [10.96, 4.89, 6.21], "O75": [7.96, 1.9, 8.89], "O79": [7.5, 10.0, 10.47], "O82": [8.19, -1.03, 8.36], "O83": [7.56, 5.5, 6.69], "O85": [3.42, 4.83, 1.94], "O87": [0.83, 1.99, 8.9], "O89": [5.86, 3.95, 1.49], "O90": [3.77, 8.77, 1.89], "O91": [2.61, 3.79, 7.14], "O92": [9.5, 4.52, 8.62], "O94": [10.28, 9.67, -0.39], "O97": [1.26, 9.35, 8.55], "O99": [5.64, 3.0, 7.39], "O100": [10.65, 9.79, 6.38], "O102": [6.9, 2.32, 4.72], "O104": [3.22, 1.0, -0.22]}}, {"charge": "+1", "unpaired_electrons": 1, "carriers": "on or beside the defect", "formation_energy_in_hse06_ev": 1.92, "formation_energy_in_r2scan_ev": 2.9, "correction_included_in_hse06_ev": 0.01, "atoms_with_most_spin": [{"atom": "Hf16", "spin": 0.42, "from_where_the_vacancy_was_made_angstrom": 1.9, "bonds": "O at 2.05, O at 2.06, O at 2.08, O at 2.09, O at 2.13 Å"}, {"atom": "Hf5", "spin": 0.24, "from_where_the_vacancy_was_made_angstrom": 2.2, "bonds": "O at 2.00, O at 2.03, O at 2.05, O at 2.14, O at 2.26, O at 2.37 Å"}], "unpaired_electrons_tried_in_either_method": [1], "starts": {"HSE06": 1, "r²SCAN": 21}, "largest_force_ev_per_angstrom": 0.021, "relaxed_positions_of_atoms_that_moved_over_0.15_angstrom": {"Hf18": [9.73, 5.99, 1.95], "Hf25": [1.62, 5.15, 1.28], "O37": [8.6, 4.36, 1.23], "O43": [5.33, 6.36, 1.48], "O51": [1.74, 5.45, 10.02], "O63": [1.62, 7.0, 2.15], "O64": [-0.27, 5.57, 0.56], "O76": [1.92, 3.2, 0.35], "O85": [3.31, 4.4, 2.13], "O90": [3.7, 8.64, 1.85], "O105": [7.98, 6.75, 1.48], "O107": [11.23, 4.39, 2.22]}}, {"charge": "0", "unpaired_electrons": 0, "carriers": "on or beside the defect", "lowest_of_the_charges_tried_at_fermi_levels": "above 4.33 eV and below 5.05 eV", "formation_energy_in_hse06_ev": 5.87, "formation_energy_in_r2scan_ev": 6.14, "O_atoms_that_moved_over_1.2_angstrom_and_may_have_moved_the_defect": 1, "other_minima": [{"uncorrected_energy_over_this_in_hse06_ev": 0.22, "unpaired_electrons": 0}, {"uncorrected_energy_over_this_in_hse06_ev": 1.12, "unpaired_electrons": 2}], "unpaired_electrons_tried_in_either_method": [0, 2], "starts": {"HSE06": 3, "r²SCAN": 29}, "largest_force_ev_per_angstrom": 0.026, "relaxed_positions_of_atoms_that_moved_over_0.15_angstrom": {"Hf3": [10.75, 9.13, 4.49], "Hf4": [8.63, 0.66, 9.66], "Hf8": [9.4, 3.54, 7.46], "Hf10": [10.77, 3.9, 4.39], "Hf23": [10.16, 9.02, 8.26], "Hf26": [8.79, 1.16, 4.87], "Hf29": [7.02, 9.41, 6.85], "Hf31": [8.67, 8.54, 0.36], "Hf34": [6.28, 4.01, 5.66], "Hf35": [0.74, 8.75, 1.17], "Hf36": [8.14, 6.46, 5.18], "O39": [5.73, 1.08, 9.94], "O42": [0.8, 7.31, 10.47], "O44": [5.34, 10.16, 0.35], "O45": [8.96, 8.25, 4.18], "O48": [5.84, 7.94, 7.67], "O51": [3.27, 6.58, 10.61], "O52": [2.87, -0.03, 7.93], "O54": [10.23, 0.12, 8.58], "O58": [9.32, 2.6, 3.56], "O60": [-0.09, 3.77, 8.9], "O66": [7.28, 9.3, 1.81], "O67": [4.36, 5.02, 5.5], "O68": [10.0, 2.07, 6.16], "O69": [8.32, 4.36, 5.91], "O72": [10.42, 2.11, -0.35], "O74": [10.8, 4.86, 6.2], "O75": [7.98, 2.31, 8.56], "O77": [7.31, 0.46, 3.23], "O79": [7.7, 10.19, 10.48], "O80": [1.59, 4.81, 4.72], "O82": [8.11, -1.03, 8.31], "O83": [6.49, 5.82, 6.68], "O88": [6.74, 5.41, 4.07], "O92": [8.82, 5.21, 8.44], "O93": [8.18, 1.63, 0.75], "O94": [10.41, 9.69, -0.38], "O95": [8.11, 10.43, 5.4], "O97": [1.2, 9.25, 8.67], "O100": [10.7, 9.65, 6.37], "O102": [6.96, 2.11, 5.22], "O103": [10.48, 11.08, 3.95], "O106": [3.82, 8.77, 9.45]}}, {"charge": "−1", "unpaired_electrons": 1, "carriers": "on or beside the defect", "formation_energy_in_hse06_ev": 10.93, "formation_energy_in_r2scan_ev": 10.33, "correction_included_in_hse06_ev": 0.12, "O_atoms_that_moved_over_1.2_angstrom_and_may_have_moved_the_defect": 1, "atoms_with_most_spin": [{"atom": "Hf9", "spin": 0.23, "from_where_the_vacancy_was_made_angstrom": 3.9, "bonds": "O at 2.04, O at 2.06, O at 2.07, O at 2.16, O at 2.19 Å"}, {"atom": "Hf19", "spin": 0.2, "from_where_the_vacancy_was_made_angstrom": 4.8, "bonds": "O at 2.05, O at 2.06, O at 2.11, O at 2.15, O at 2.22, O at 2.33 Å"}, {"atom": "Hf25", "spin": 0.16, "from_where_the_vacancy_was_made_angstrom": 2.2, "bonds": "O at 2.05, O at 2.05, O at 2.06, O at 2.10, O at 2.30, O at 2.81 Å"}], "unpaired_electrons_tried_in_either_method": [1], "starts": {"HSE06": 1, "r²SCAN": 32}, "largest_force_ev_per_angstrom": 0.028, "relaxed_positions_of_atoms_that_moved_over_0.15_angstrom": {"Hf3": [10.79, 9.14, 4.62], "Hf4": [8.68, 0.6, 9.73], "Hf8": [9.41, 3.5, 7.51], "Hf9": [1.91, 3.57, 9.01], "Hf19": [1.31, 5.82, 6.52], "Hf26": [8.84, 1.16, 4.96], "Hf30": [5.56, 1.33, 4.08], "Hf34": [6.3, 3.98, 5.68], "Hf36": [8.15, 6.45, 5.19], "O40": [9.7, 5.74, 3.96], "O45": [8.99, 8.26, 4.24], "O48": [5.87, 7.94, 7.67], "O51": [3.12, 6.61, 10.69], "O53": [0.15, 7.04, 7.86], "O54": [10.46, 0.09, 8.9], "O60": [-0.14, 3.77, 8.99], "O66": [7.27, 9.3, 1.83], "O67": [4.39, 5.02, 5.48], "O68": [9.99, 1.84, 6.43], "O69": [8.33, 4.32, 5.95], "O74": [10.84, 4.73, 6.23], "O75": [7.97, 2.26, 8.64], "O77": [7.31, 0.45, 3.23], "O79": [7.52, 10.15, 10.38], "O80": [1.61, 4.83, 4.73], "O83": [6.49, 5.8, 6.68], "O92": [8.82, 5.21, 8.44], "O94": [10.25, 9.8, -0.21], "O102": [6.99, 2.09, 5.23], "O103": [10.48, 11.07, 4.0]}}, {"charge": "−2", "unpaired_electrons": 0, "carriers": "on or beside the defect", "lowest_of_the_charges_tried_at_fermi_levels": "above 5.05 eV", "formation_energy_in_hse06_ev": 15.96, "formation_energy_in_r2scan_ev": 14.53, "correction_included_in_hse06_ev": 0.39, "O_atoms_that_moved_over_1.2_angstrom_and_may_have_moved_the_defect": 1, "unpaired_electrons_tried_in_either_method": [0], "starts": {"HSE06": 1, "r²SCAN": 30}, "largest_force_ev_per_angstrom": 0.022, "relaxed_positions_of_atoms_that_moved_over_0.15_angstrom": {"Hf3": [10.79, 9.16, 4.63], "Hf4": [8.69, 0.59, 9.74], "Hf8": [9.4, 3.51, 7.53], "Hf9": [1.87, 3.66, 9.05], "Hf16": [4.93, 8.0, 0.4], "Hf19": [1.29, 5.8, 6.6], "Hf25": [1.99, 5.49, 0.9], "Hf26": [8.84, 1.17, 4.96], "Hf30": [5.56, 1.34, 4.09], "Hf34": [6.29, 3.99, 5.68], "Hf36": [8.14, 6.46, 5.2], "O40": [9.7, 5.76, 3.98], "O45": [8.99, 8.27, 4.25], "O48": [5.87, 7.96, 7.68], "O51": [3.09, 6.61, 10.7], "O53": [0.08, 7.08, 7.8], "O54": [10.48, 0.09, 8.93], "O60": [-0.18, 3.74, 9.03], "O61": [4.98, 3.31, 4.0], "O66": [7.27, 9.32, 1.84], "O67": [4.39, 5.02, 5.48], "O68": [9.96, 1.85, 6.44], "O69": [8.32, 4.33, 5.95], "O74": [10.82, 4.7, 6.25], "O75": [7.95, 2.26, 8.67], "O77": [7.31, 0.47, 3.24], "O78": [8.39, 7.63, 6.92], "O80": [1.6, 4.85, 4.76], "O83": [6.48, 5.81, 6.69], "O88": [6.75, 5.42, 4.07], "O91": [2.43, 3.84, 7.08], "O92": [8.83, 5.24, 8.42], "O94": [10.23, 9.83, -0.19], "O102": [6.99, 2.09, 5.25], "O103": [10.48, 11.09, 4.0]}}]}